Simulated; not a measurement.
{"formula": "La6Bi2Te3Se", "space_group": "C2/m", "property": "plasma frequency and Fermi velocity", "method": {"name": "r²SCAN+rVV10", "program": "The DFT code and BoltzTraP2 26.3.1", "known_error": "In our tests on 28 metals, its plasma frequencies missed the measured ones by 13% in the median and were mostly too high, most of all in the magnets Fe and FeSn, at 1.7 and 2.6 times the measured."}, "notes": ["BoltzTraP2 interpolated the bands from 2799 irreducible k-points. The sums over the Fermi surface are at 300 K, without spin–orbit coupling. The plasma frequency is Drude's, unscreened. All electrons are taken to have one mean free path λ, which isn't calculated. Correlations that make electrons heavier are left out."], "structure": {"cell": {"a": 19.927, "b": 4.564, "c": 9.142, "beta": 103.47}, "sites": [["La", "4i", 0.1573, 0, 0.5782], ["La", "4i", 0.1664, 0, 0.0831], ["La", "4i", 0.4983, 0, 0.729], ["Bi", "4i", 0.3344, 0, 0.1674], ["Te", "2a", 0, 0, 0], ["Te", "4i", 0.3294, 0, 0.6644], ["Se", "2c", 0, 0, 0.5]], "relaxed_in": "r²SCAN+rVV10", "starting_structure": "a calculated one from the Alexandria database"}, "values": {"plasma_frequency_eV": 2.51, "rms_fermi_velocity_1e5_m_per_s": 4.39, "resistivity_times_mean_free_path_1e-16_ohm_m2": 36.3, "lowest_plasma_frequency_eV": 2.28, "highest_plasma_frequency_eV": 2.76, "resistivity_times_mean_free_path_along_best_axis_1e-16_ohm_m2": 30.5, "resistivity_times_mean_free_path_along_worst_axis_1e-16_ohm_m2": 42.1}, "ground_state": {"method": "r²SCAN+rVV10", "program": "dft", "energy_above_hull_meV_per_atom": 18, "magnetic_order": "none"}, "notes_on_the_results": {"notes": ["The plasma frequency is 2.76 eV along b, 2.46 at 18° from c and 2.28 at 18° from the normal to the bc plane, with a root mean square of 2.51. On their own k-mesh, these sums have 0.42 states per eV and atom at the Fermi level.", "The resistivity times λ is 30.5 × 10⁻¹⁶ Ω m² along b, 38.2 at 17° from [10−1] and 42.1 at 24° from [101], with a harmonic mean of 36.3."]}, "run_times": {"this_property": ["r²SCAN+rVV10 single point with band energies, 10 runs (12 atoms, 135 k-points): from 23 s (bands at 58 k-points) to 1.9 min (bands at 1,132 k-points) on 16 vCPUs (AMD EPYC), summing to 9.6 min.", "BoltzTraP2, band interpolation and Boltzmann transport, 5 runs (12 atoms): from 2 s (6 bands, 58 irreducible k-points) to 34 s (7 bands, 2,799 irreducible k-points) on 4 vCPUs, summing to 47 s.", "Together these used 2.6 vCPU-hours."]}}